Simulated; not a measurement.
{"formula": "K2Zr(NH2)6", "space_group": "R-3c", "property": "band gap under pressure", "method": {"name": "r²SCAN, from cells of slightly less and more volume with the shape and atoms relaxed, at 0 K", "program": "dft", "known_error": "In our tests of r²SCAN on nine mostly stiff crystals without moments, the gap's dE/d ln V was on average 1.0 eV from the measured one and its dE/dP 7 meV per GPa, though a soft crystal's error per GPa can be many times that."}, "notes": ["The remaining notes are on the crystal's structure and ground state.", "The gap in r²SCAN is typically 20 to 30% too narrow, by our tests."], "caution": "Some of these results are doubtful; see the notes after them.", "values": {"gap_slope_with_pressure_meV_per_GPa": null, "gap_slope_with_log_volume_eV": null, "least_direct_gap_slope_with_log_volume_eV": null, "hydrostatic_bulk_modulus_GPa": 24.5}, "structure": {"cell": {"a": 6.521, "c": 32.473}, "sites": [["K", "12c", 0, 0, 0.1312], ["Zr", "6a", 0, 0, 0.25], ["N", "36f", 0.0198, 0.4677, 0.377], ["H", "36f", 0.0155, 0.2142, 0.0504], ["H", "36f", 0.0214, 0.4538, 0.6461]], "relaxed_in": "r²SCAN", "starting_structure": "a calculated one from the Materials Project"}, "ground_state": {"method": "r²SCAN", "program": "dft", "energy_above_hull_meV_per_atom": 0, "band_gap_eV": 3.75, "magnetic_order": "none"}, "notes_on_the_results": {"notes": ["With 2% less and more volume (steps of 0.02 in ln V), and the shape and atoms relaxed, the pressure changes by +0.53 and −0.45 GPa, which is a bulk modulus of 24.5 GPa. Each 1% of volume changes a by 0.30% and c by 0.39%.", "The r²SCAN gap changes by +39 meV when squeezed and by −62 meV when stretched. Those make no single slope. The squeezed side alone gives a dE/d ln V of −1.95 eV and the stretched side −3.12, and neither counts as a result.", "The least direct gap changes by +39 meV when squeezed and by −62 meV when stretched. Those make no single slope. The squeezed side alone gives a dE/d ln V of −1.95 eV and the stretched side −3.12, and neither counts as a result."]}, "run_times": {"this_property": ["r²SCAN relaxation in a fixed cell, 5 runs (42 atoms, 108 k-points): from 10 s (2 steps) to 20 s (6 steps) on 16 vCPUs (AMD EPYC), summing to 74 s.", "r²SCAN single point with band energies, 3 runs (42 atoms, 36 k-points, bands at 26 k-points): 12 to 15 s each on 16 vCPUs (AMD EPYC), summing to 40 s.", "Together these used 30 vCPU-minutes."]}}